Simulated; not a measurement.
{"formula": "Sr6ScAl(BO3)6", "space_group": "R-3", "property": "point defect", "of": {"defect": "Al vacancy"}, "method": {"name": "r²SCAN supercell at one k-point, searched from several starting structures in PBEsol, corrected for its size, and set against HSE06's band edges", "program": "VASP 6.6.1, with our DFT code for the band edges and the permittivity, and pydefect 0.10.1 for the correction"}, "notes": ["Charges from +3 to −3 were calculated, in a supercell of 128 atoms whose images lie 12.0 Å apart. There, at one mean-value k-point, away from Γ, VASP relaxed 39 defect structures with PBEsol, and then, with r²SCAN, the best at each charge that the defect held. A relaxation stops, often at its first step in the second functional, once it is predicted to gain under 4 meV more in the first or 8 meV in the second, and that gain is counted. One that runs out of steps may have up to 50 meV left. The size correction (after Kumagai and Oba) uses a static permittivity of 9.9 to 10.5 by axis.", "Each charge's spin was chosen at a k-point that splits degenerate levels, and in PBEsol unless another came close there, so a higher one may be the true one. Only the nearest neighbours are listed, so longer bonds may be left out.", "The remaining notes are on the crystal's structure and ground state.", "The gap in r²SCAN is typically 20 to 30% too narrow, by our tests."], "caution": "Some of these results are doubtful; see the notes after them.", "values": {"stable_charges": null, "transition_levels": null, "formation_energy_with_fermi_level_at_valence_band_top_eV": null, "formation_energy_with_fermi_level_in_mid_gap_eV": null}, "structure": {"cell": {"a": 12.04, "c": 9.002}, "sites": [["Sr", "18f", 0.0401, 0.4727, 0.305], ["Sc", "3a", 0, 0, 0], ["Al", "3b", 0, 0, 0.5], ["B", "18f", 0.056, 0.1864, 0.2388], ["O", "18f", 0.0108, 0.2643, 0.1914], ["O", "18f", 0.0279, 0.8754, 0.1428], ["O", "18f", 0.0439, 0.1501, 0.3862]], "relaxed_in": "r²SCAN", "starting_structure": "a calculated one from the Materials Cloud three-dimensional crystals database, as copied in the data set Massive Atomic Diversity"}, "ground_state": {"method": "r²SCAN", "program": "our DFT code", "energy_above_hull_meV_per_atom": 0, "magnetic_order": "none"}, "notes_on_the_results": {"notes": ["The band edges are HSE06's, by our DFT code, 6.9 eV apart. Aligned by the mean electrostatic potential, HSE06's valence-band top lies 0.85 eV below r²SCAN's, and its conduction-band bottom 0.62 eV above r²SCAN's, whose gap is 5.41 eV with the supercell's settings. Unless it is said below, a deep level stays put while those edges move, so its depth changes by that edge's shift.", "The defect's levels aren't settled, since at a charge of 0 and −1 a run didn't finish or didn't settle.", "The study goes on without counting those runs of the defect, so none of the numbers below is settled. As the Fermi level rises through the gap, the defect's charge goes from +3 to +1, then −2, then −3. (+3/+1) isn't settled: at a charge of +2, its electron might trap itself in so polar a crystal, and no distortion that would trap it was calculated. Whatever that state's energy, the charges +3 and +1 cross 0.05 eV above the valence-band top and 6.84 eV below the conduction-band bottom. The charge of +1 may not be stable at all, since the state at a charge of +2 may lie lower. (+1/−2) isn't settled: at a charge of 0, a state that holds its hole may be missing. The charge of +1 may not be stable at all, since the state at a charge of −1 may lie lower. (−2/−3) lies 2.48 eV above the valence-band top and 4.42 eV below the conduction-band bottom: its hole traps itself on a pair of O that were 2.36 Å apart. That comes from the closed shell's own orbital, counted from the band edge, which avoids the self-interaction that spreads such a carrier. This level moves with that edge, so HSE06's shift is no part of its depth.", "At a charge of −3, its 6 nearest O (at first 1.91 Å away) move about 0.45 Å outwards. At a charge of +1, with two unpaired electrons and 87% of the atoms' spin on two O, one O atom nearby moves 1.0 Å towards the site, and then has 1 O at 1.24 Å, while 3 other O atoms move 0.5 to 0.6 Å. At a charge of +3, one O atom nearby moves 2.3 Å, into the empty site, and then has 2 O at 1.45 to 1.48 Å, while one other O atom moves 1.7 Å, and 4 atoms have between them formed 3 O–O bonds of 1.45 to 1.48 Å. At a charge of −2 the defect has the trapped hole. It is shared by two O, which close from 2.36 to 2.19 Å and hold 62% and 30% of its orbital.", "Formation energy, not settled: 0.21 eV with the Fermi level in mid-gap (4.41 eV at the valence-band top and −10.12 eV at the conduction-band bottom), under the conditions of growth that favour the defect most, with a chemical potential, counted from the element at 0 K, of −7.22 eV for Al, in equilibrium with O₂ gas at 1000 K and 1 bar, solid Sr₃(BO₃)₂ from the Materials Project, solid Sr₃Sc(BO₃)₃ from the Materials Project and solid SrB₂O₄ from the Materials Project. Under the conditions that favour it least, it costs 5.78 eV more. Where the energy is below zero, the defect would form until it had moved the Fermi level.", "At a charge of −2 the defect can capture an electron from the conduction-band bottom, which frees 4.42 eV. Its luminescence isn't settled, since its levels aren't, so these numbers are only for information. The atoms then move, by 3.1 amu^½ Å in mass-weighted distance, and give 1.43 eV to phonons, so the emission peaks at 2.99 eV. Of that relaxation, 0.37 eV is the correction for the cell's size, mostly for the ions' polarisation beyond it. The motion and its forces are only those within the cell. By the forces that set off that motion, the phonons' mean energy is 83 meV, and so the Huang–Rhys factor is 17. That makes the band 0.81 eV wide at half its height in the cold, and 0.84 eV at 300 K. The two states' parabolas cross 1.6 eV up, which is the classical barrier to capture without light. Any error in HSE06's gap passes into these energies.", "At a charge of 0 and −1 at least one starting structure didn't settle, or rearranged the whole cell, and is left out. At a charge of −1 or above, the vacancy's holes can bond the anions around it in many ways. So further starting structures brought those anions together, or moved one towards the empty site. The most promising new structures, if any, were also relaxed in r²SCAN, and count where it finds them clearly lower. A still lower one isn't ruled out.", "These further numbers aren't settled. States at a charge of +2, 0 and −1 aren't counted, since this method can't put a further, loosely held hole on the same footing as the trapped first one. If they are counted, then by r²SCAN's own states, at +3, +2, +1, 0, −1, −2 and −3, without the trapped one, the metastable (+3/+2) lies 0.21 eV above the valence-band top, (+1/0) lies 1.13 eV above the valence-band top, (0/−1) lies 1.32 eV above the valence-band top and (−1/−2) lies 1.63 eV above the valence-band top. A carrier in a wide orbital is counted from its band edge there, and moves with it from r²SCAN to HSE06. The energy of so spread a hole depends on the cell. At its one k-point, the perfect crystal's highest filled level lies 0.01 eV below the valence-band top."], "on_the_method": {"known_error": "This sort of defect wasn't checked systematically, but donors' levels deeper than 0.1 eV were 0.4 eV from measured ones on average, and anion vacancies' 0.6 eV; formation energies were 0.5 eV off for Schottky and Frenkel pairs, nearly all in halides, and a like calculation of neutral oxygen vacancies was 0.8 eV off."}}, "run_times": {"this_property": ["Our DFT code, r²SCAN single point (32 atoms, 3×3×3 k-mesh): 7 s on 4 vCPUs (Intel Xeon 6975P-C).", "Our DFT code, HSE06 single point with band energies (32 atoms, 3×3×3 k-mesh, bands at 4 k-points): 2.0 min on 16 vCPUs (AMD EPYC).", "Our DFT code, r²SCAN single point with band energies (32 atoms, 4×4×4 k-mesh, bands at 4 k-points): 4 s on 16 vCPUs (AMD EPYC).", "Our DFT code, r²SCAN DFPT Γ-point phonons, permittivity and Born charges with their ground state (32 atoms, 3×3×3 k-mesh, further k-points of its own for the field's response): 55 s on 16 vCPUs (AMD EPYC).", "pydefect, finite-size charge corrections, 47 runs: 2 to 7 s each on 4 vCPUs, summing to 1.9 min.", "Its runs, timed or not, include those on the perfect crystal, and any on an element, but not those behind its hull of competing phases."]}}